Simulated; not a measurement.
{"formula": "Cu2ZnSiSe4", "space_group": "Pmn2_1", "property": "point defect", "of": {"defect": "F on Se's site", "site": ["Se", "2a", 0, 0.3493, 0.8726]}, "method": {"name": "HSE06 supercell at one k-point, with the atoms relaxed from where r²SCAN left them after a search in PBEsol, and corrected for its size, with r²SCAN's changes of energy in a larger supercell of 160 atoms", "program": "VASP 6.6.1, with our DFT code for the band gap and the permittivities, and pydefect 0.10.1 for the correction", "known_error": "Twenty donors' levels were 0.13 eV from measured ones on average, but the eight deeper than 0.1 eV were 0.3 off and the worst 1.2; those tests had no larger supercell and no relaxation in the hybrid."}, "notes": ["Only the nearest neighbours are listed, so longer bonds may be left out. An element's sites are numbered in the order in which the structure lists them.", "The remaining notes are on the crystal's structure and ground state.", "r²SCAN puts Cu's and Ag's filled d levels too high, so such a compound's gap is typically 0.6 to 1.1 eV too narrow, and can close."], "caution": "Some of these results are doubtful; see the notes after them.", "structure": {"cell": {"a": 7.738, "b": 6.772, "c": 6.452}, "sites": [["Cu", "4b", 0.2478, 0.1732, 0], ["Zn", "2a", 0, 0.3484, 0.4898], ["Si", "2a", 0, 0.6687, 0.9899], ["Se", "2a", 0, 0.3493, 0.8726], ["Se", "2a", 0, 0.6813, 0.3471], ["Se", "4b", 0.2399, 0.8369, 0.8703]], "relaxed_in": "r²SCAN", "starting_structure": "a calculated one from the Materials Project"}, "values": {"host_band_gap_eV": 1.75, "stable_charges": [1, -1], "transition_levels": [{"charges": "+1/-1", "above_valence_band_eV": 1.33, "below_conduction_band_eV": 0.42}]}, "ground_state": {"method": "r²SCAN", "program": "our DFT code", "energy_above_hull_meV_per_atom": 4, "magnetic_order": "none"}, "notes_on_the_results": {"notes": ["Charges from +1 to −1 were calculated, in a supercell of 64 atoms whose images lie 12.1 Å apart. There, at one mean-value k-point, away from Γ, VASP relaxed 35 defect structures with PBEsol, and then, with r²SCAN, the best at each charge that the defect held. A relaxation stops, often at its first step in the second functional, once it is predicted to gain under 4 meV more in the first or 8 meV in the second, and that gain is counted. One that runs out of steps may have up to 50 meV left. The size correction (after Kumagai and Oba) uses a static permittivity of 9.5 to 10.4 by axis. Each of three sites of Se had its own search through the charges. The numbers here are for the site Se1, on which the defect costs least in r²SCAN, to within 0.05 eV, at a charge of −1.", "VASP then relaxed the perfect cell and two of the defect's structures in HSE06, on the same lattice. The perfect cell's atoms moved by up to 0.03 Å, which gained 0.09 eV, and the defect's structures were given the same moves beforehand. The valence-band top is the perfect cell's highest level, moved by r²SCAN's step from its k-point to the true top. The gap of 1.75 eV is HSE06's by our DFT code on r²SCAN's structure, plus the 0.07 eV by which relaxing widened it at the cell's k-point.", "With r²SCAN, VASP also relaxed the states that are stable or nearly so in a larger supercell, of 160 atoms whose images lie 15.5 Å apart, and corrected them likewise. That changed their energies by +0.02 eV at +1 and 0.00 eV at −1. HSE06 wasn't run in that cell, and its energies at those charges are given the same changes.", "As the Fermi level rises through the gap, the defect's charge goes from +1 to −1. (+1/−1) lies 1.33 eV above the valence-band top and 0.42 eV below the conduction-band bottom. It takes more than one electron at once (negative U), and there the charge 0 lies 0.40 eV higher by a hydrogen-like estimate.", "Counting from the valence-band top, the study from r²SCAN's energies, in HSE06's gap of 1.68 eV on r²SCAN's structure, has (+1/−1) at 1.17 eV.", "At a charge of +1, it has 1 Si at 1.61 Å, where Se had 1 Si at 2.27 Å, 2 Cu at 2.41 Å and 1 Zn at 2.47 Å (of which 2 Cu are now 3.30 Å away and 1 Zn is now 3.31 Å away), and lies 0.8 Å off the site. At a charge of −1, it has 1 Zn at 1.94 Å and 2 Cu at 2.19 to 2.23 Å, where Se had 1 Si at 2.27 Å, 2 Cu at 2.41 Å and 1 Zn at 2.47 Å (of which 1 Si is now 3.14 Å away), and lies 1.1 Å off the site, and one Cu atom has moved 1.2 Å towards the defect's site.", "The defect's own relaxation in HSE06 gained 0.04 eV at +1 and 0.01 eV at −1.", "The levels on the other sites are only for information, and are from r²SCAN's energies in the first supercell, counted from HSE06's valence-band top. On Se3 it costs 0.05 eV less in mid-gap, and has (+1/−1) at 1.29 eV. On Se2 it costs 0.13 eV more in mid-gap, and has (+1/−1) unsettled at 1.21 eV. So a lower state on another site may have been missed.", "Another form of this crystal is 4 meV per atom lower, so this one may be unstable to a distortion that this supercell can't hold."]}, "run_times": {"this_property": ["Our DFT code, r²SCAN single point (16 atoms, 36 k-points): 20 s on 4 vCPUs (AMD EPYC).", "Our DFT code, HSE06 single point with band energies (16 atoms, 54 k-points, bands at 3 k-points): 4.3 min on 16 vCPUs (AMD EPYC).", "Our DFT code, r²SCAN single point with band energies (16 atoms, 54 k-points, bands at 4 k-points): 31 s on 4 vCPUs (Intel Xeon).", "Our DFT code, r²SCAN DFPT Γ-point phonons, permittivity and Born charges with their ground state (16 atoms, 72 k-points, further k-points of its own for the field's response): 24 min on 4 vCPUs (Intel Xeon Platinum 8259CL).", "pydefect, finite-size charge corrections, 36 runs: 2 to 3 s each on 4 vCPUs, summing to 75 s.", "Its runs, timed or not, include those on the perfect crystal, and the semilocal search for the defect's structures."]}}